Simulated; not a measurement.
{"formula": "Na3Sb(BO3)(PO4)", "space_group": "P2_1/m", "property": "relaxed structure and formation energy", "method": {"name": "r²SCAN", "program": "dft", "known_error": "On oxides and halides in our tests, it missed measured formation enthalpies by 0.07 eV per atom and volumes by 1% on average. Its competing phases and elements may have used any of our builds. Put on one zero, their energies agreed within 0.13 meV per atom in nine of ten, but about one magnetic run in fifty ended in another state."}, "notes": ["The values with spin–orbit coupling rest on a further run, with no atom moved. All the others leave it out.", "The hull is built from a list of measured and predicted phases of these elements, in the same method. Most of those were relaxed by a learned potential and then loosely by DFT, which in a few left the potential's cell as it was.", "A label such as Na1 counts that element's sites, in the structure's order.", "Our list of phases has no other structure of this formula, so none was compared.", "The relaxed crystal is itself among the listed phases, one from the Materials Project.", "The gap in r²SCAN is typically 20 to 30% too narrow, by our tests."], "values": {"formation_energy_eV_per_atom": -2.188, "energy_above_hull_meV_per_atom": 51, "cohesive_energy_eV_per_atom": 4.9, "band_gap_eV": 4.05, "gap_is_direct": false, "least_direct_gap_eV": 4.47, "density_g_per_cm3": 3.34, "volume_Å3_per_atom": 13.16, "magnetic_order": "none", "formation_energy_with_spin_orbit_eV_per_atom": -2.185, "band_gap_with_spin_orbit_eV": 4.04, "least_direct_gap_with_spin_orbit_eV": 4.4, "dimensions_of_bonding": 3, "is_polar": false, "nearest_neighbours_Å": {"B–O": 1.33, "P–O": 1.5, "Sb–O": 2.02, "Na–O": 2.29}, "neighbours": {"Na1": "6 O at 2.42 to 3.01 Å [1 more O at 3.44 Å]", "Na2": "6 O at 2.29 to 2.62 Å", "Sb": "5 O at 2.02 to 2.30 Å", "B": "3 O (1 at 1.33, 1 at 1.39 and 1 at 1.43 Å)", "P": "4 O (1 at 1.50 and 3 at 1.56 Å)", "O1": "1 P at 1.56 Å, 1 Sb at 2.17 Å (P–O–Sb 124°) and 2 Na at 2.62 Å", "O2": "1 B at 1.39 Å, 1 Sb at 2.30 Å and 3 Na (1 at 2.48 and 2 at 2.51 Å)", "O3": "1 P at 1.50 Å and 2 Na at 2.29 Å", "O4": "1 B at 1.33 Å and 4 Na (2 at 2.30, 1 at 2.42 and 1 at 3.01 Å)", "O5": "1 B at 1.43 Å, 1 Sb at 2.02 Å (B–O–Sb 97°) and 3 Na (2 at 2.42 and 1 at 2.64 Å)", "O6": "1 P at 1.56 Å, 1 Sb at 2.22 Å and 2 Na at 2.38 and 2.71 Å"}, "shortest_distances_of_other_pairs_Å": {"Na–B": 2.9, "Na–P": 3.13, "Na–Na": 3.3, "Na–Sb": 3.31}, "lowest_mixture_of_other_formulas": [{"formula": "Na4P2O7", "space_group": "P2_12_12_1", "share_of_atoms": 0.314, "formation_energy_eV_per_atom": -2.422, "structure_is_from": "the Materials Project"}, {"formula": "Na3B7O12", "space_group": "P-1", "share_of_atoms": 0.242, "formation_energy_eV_per_atom": -2.548, "structure_is_from": "the Materials Project"}, {"formula": "Na3PO4", "space_group": "P-42_1c", "share_of_atoms": 0.229, "formation_energy_eV_per_atom": -2.371, "structure_is_from": "the Materials Project"}, {"formula": "NaSb5O8", "space_group": "P-1", "share_of_atoms": 0.215, "formation_energy_eV_per_atom": -1.486, "structure_is_from": "the Materials Project"}], "energy_above_that_mixture_meV_per_atom": 51}, "structure": {"cell": {"a": 5.423, "b": 6.765, "c": 9.357, "beta": 94.45}, "sites": [["Na", "2e", 0.2198, 0.25, 0.4376], ["Na", "4f", 0.2639, 0.5064, 0.7414], ["Sb", "2e", 0.7936, 0.25, 0.8506], ["B", "2e", 0.7539, 0.25, 0.5707], ["P", "2e", 0.2515, 0.25, 0.1054], ["O", "2e", 0.1744, 0.25, 0.9408], ["O", "2e", 0.5381, 0.25, 0.6426], ["O", "2e", 0.5287, 0.25, 0.1298], ["O", "2e", 0.7736, 0.25, 0.4304], ["O", "2e", 0.9698, 0.25, 0.6686], ["O", "4f", 0.1351, 0.0703, 0.1792]], "relaxed_in": "r²SCAN", "before_relaxation": {"source": "a calculated one from the Materials Project", "space_group": "P2_1/m", "cell": {"a": 5.472, "b": 6.951, "c": 9.319, "beta": 92.94}, "sites": [["Na", "2e", 0.2405, 0.25, 0.4298], ["Na", "4f", 0.2493, 0.508, 0.7482], ["Sb", "2e", 0.778, 0.25, 0.8454], ["B", "2e", 0.736, 0.25, 0.5663], ["P", "2e", 0.2807, 0.25, 0.1], ["O", "2e", 0.1878, 0.25, 0.9375], ["O", "2e", 0.5291, 0.25, 0.6517], ["O", "2e", 0.5606, 0.25, 0.1096], ["O", "2e", 0.7301, 0.25, 0.4233], ["O", "2e", 0.9596, 0.25, 0.6543], ["O", "4f", 0.1773, 0.0737, 0.1836]]}}, "notes_on_the_results": {"notes": ["DFT reaches this structure both by itself and after a learned potential has taken the relaxation's first steps. No distortion of lower symmetry was looked for, except any that an order of spins or orbitals brings, so the crystal may be unstable against one.", "Through its 6 O, Na1 shares edges with 4 Na, 2 B and 1 P, and corners with 4 Na (Na–O–Na 89 to 177°) and 4 Sb. Through its 6 O, Na2 shares faces with 1 Na and 1 Sb, edges with 3 Na, and corners with 1 Na (Na–O–Na 89°), 1 Sb, 3 B and 3 P. Through its 5 O, Sb shares faces with 2 Na, an edge with 1 B, and corners with 6 Na and 3 P. Through its 3 O, B shares edges with 2 Na and 1 Sb, and corners with 6 Na. Through its 4 O, P shares an edge with 1 Na, and corners with 6 Na and 3 Sb.", "The formation energy is relative to bcc Na, rhombohedral Sb, α-rhombohedral B, black P (measured enthalpies usually start from red P or else from white P, which lies higher) and O₂ molecules.", "No moments survive from a start with parallel spins.", "The band gap is indirect, from the zone-boundary point k = (0.5, 0.5, 0) to the zone-boundary point k = (0, 0, 0.5). The least direct gap lies at a point near k = (0.5, 0.48, −0.46). Here k is in the reciprocal axes of the conventional cell."]}, "run_times": {"relaxation_and_ground_state": ["The learned potential PET-MAD, first guess at the structure, which DFT may not use (26 atoms): 19 s on 4 vCPUs (Intel Xeon).", "r²SCAN single point, 3 runs (26 atoms): from 7 s (30 k-points, spin-polarised) to 16 s (120 k-points) on 16 vCPUs (Intel Xeon), summing to 34 s.", "r²SCAN single point (26 atoms, 24 k-points): 14 s on 4 vCPUs (Intel Xeon).", "r²SCAN relaxation, 2 runs (26 atoms): 10 s (30 k-points, 7 steps) and 11 s (24 k-points, 9 steps) on 16 vCPUs (Intel Xeon).", "r²SCAN single point with band energies, 5 runs (26 atoms, 30 k-points): from 6 s (bands at 17 k-points) to 15 s (bands at 38 k-points) on 16 vCPUs (Intel Xeon), summing to 56 s.", "r²SCAN single point with band energies (26 atoms, 30 k-points, bands at 9 k-points): 18 s on 4 vCPUs (Intel Xeon).", "r²SCAN+SOC single point with band energies (26 atoms, 24 k-points, bands at 14 k-points): 40 s on 16 vCPUs (Intel Xeon).", "Together these used 44 vCPU-minutes."]}}